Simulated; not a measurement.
{"formula": "Ni12InSb3", "space_group": "P4/mmm", "property": "electric field gradients and quadrupole couplings", "method": {"name": "r²SCAN", "program": "our DFT code", "known_error": "In our tests on 74 crystals, 83 quadrupole couplings of various elements lay typically 10% from the measured ones, and within 25% four times in five, though small ones can be far off."}, "notes": ["The gradients are for atoms at rest. Vzz is the tensor's principal value of largest size. A coupling is the size of eQVzz/h, for the isotope's tabulated quadrupole moment Q (Stone, IAEA, INDC(NDS)-0833, 2021). A site's number counts its element's sites in the structure's order.", "Spin–orbit coupling is left out, which can move the gradients at and beside In and Sb. In our tests it moved some heavy elements' by next to nothing, and Bi's in Bi₂Se₃ by over half."], "caution": "Some of these results are doubtful; see the notes after them.", "structure": {"cell": {"a": 3.694, "c": 14.728}, "sites": [["Ni", "1a", 0, 0, 0], ["Ni", "1b", 0, 0, 0.5], ["Ni", "2g", 0, 0, 0.2535], ["Ni", "4i", 0, 0.5, 0.1273], ["Ni", "4i", 0, 0.5, 0.3755], ["In", "1c", 0.5, 0.5, 0], ["Sb", "1d", 0.5, 0.5, 0.5], ["Sb", "2h", 0.5, 0.5, 0.248]], "relaxed_in": "r²SCAN", "starting_structure": "a calculated one from the Alexandria database"}, "values": {"sites": {"Ni1": {"Vzz_1e21_V_per_m2": -2.77, "asymmetry": 0.0, "isotope": "61Ni", "quadrupole_coupling_size_MHz": 10.8, "highest_NQR_line_MHz": 5.42}, "Ni2": {"Vzz_1e21_V_per_m2": -5.21, "asymmetry": 0.0, "isotope": "61Ni", "quadrupole_coupling_size_MHz": 20.4, "highest_NQR_line_MHz": 10.2}, "Ni3": {"Vzz_1e21_V_per_m2": -5.43, "asymmetry": 0.0, "isotope": "61Ni", "quadrupole_coupling_size_MHz": 21.3, "highest_NQR_line_MHz": 10.6}, "Ni4": {"Vzz_1e21_V_per_m2": -4.35, "asymmetry": 0.12, "isotope": "61Ni", "quadrupole_coupling_size_MHz": 17.0, "highest_NQR_line_MHz": 8.54}, "Ni5": {"Vzz_1e21_V_per_m2": -5.5, "asymmetry": 0.02, "isotope": "61Ni", "quadrupole_coupling_size_MHz": 21.5, "highest_NQR_line_MHz": 10.8}, "In": {"Vzz_1e21_V_per_m2": 0.62, "asymmetry": 0.0, "isotope": "115In", "quadrupole_coupling_size_MHz": 11.6, "highest_NQR_line_MHz": 1.93}, "Sb1": {"Vzz_1e21_V_per_m2": 0.41, "asymmetry": 0.0, "Vzz_axis": "along c", "isotope": "121Sb", "quadrupole_coupling_size_MHz": 5.35, "highest_NQR_line_MHz": 1.61}, "Sb2": {"Vzz_1e21_V_per_m2": 0.3, "asymmetry": 0.0, "Vzz_axis": "along c", "isotope": "121Sb", "quadrupole_coupling_size_MHz": 3.94, "highest_NQR_line_MHz": 1.18}}}, "ground_state": {"method": "r²SCAN", "program": "our DFT code", "energy_above_hull_meV_per_atom": 34, "magnetic_order": "none"}, "notes_on_the_results": {"notes": ["At Sb2, a coarser mesh of k-points changes the gradient by 15%.", "By Löwdin's projections, Sb1's p orbital along the axis of Vzz holds 1.19 electrons, and the two across it 1.20 each on average; Sb2's p orbital along the axis of Vzz holds 1.18 electrons, and the two across it 1.20 each on average. These counts move charge from anions to cations, so they compare only between sites with like neighbours, and to about 0.03 electron. In our tests an imbalance of under 0.2 electron followed the gradient poorly.", "The gradient at Ni1, Ni2, Ni3, Ni4 and Ni5 is less sure than the known error says. In our repeats of gradients over 0.3 × 10²¹ V/m² that passed our other checks, our DFT code's and VASP's sizes differed by over a quarter at 17 of 48 sites of Ni and 12 of 44 of Ir, against 4% of all others.", "At Ni1, Ni2, Ni3, Ni4, Ni5 and In, a coarser mesh of k-points may change the gradient by up to a quarter, or by 0.04 × 10²¹ V/m² where it is small."]}, "run_times": {"this_property": ["Our DFT code, r²SCAN single point with electric field gradients (16 atoms, 864 k-points): 47 s on 16 vCPUs (Intel Xeon).", "Our DFT code, r²SCAN single point with electric field gradients (16 atoms, 484 k-points): 1.8 min on 4 vCPUs (Intel Xeon).", "Our DFT code, r²SCAN single point (16 atoms, 1,014 k-points): 44 s on 16 vCPUs (Intel Xeon).", "Together these used 31 vCPU-minutes."]}}